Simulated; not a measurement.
{"formula": "NaSnP", "space_group": "P3m1", "property": "spin–orbit splittings at the band edges", "method": {"name": "r²SCAN with spin–orbit coupling", "program": "dft", "known_error": "In our tests on 11 semiconductors with no atom heavier than tellurium, r²SCAN's split-off energies were typically 5% under the measured ones (in Carrier and Wei, arXiv:cond-mat/0403409), while its gaps are usually too narrow, and its spin splittings have had only one test against measurement (Sakano et al., arXiv:1205.3005)."}, "notes": ["The bands, and so the gap, were made self-consistent with spin–orbit coupling, with no atom moved.", "Coordinates of k are in the reciprocal axes of the conventional cell."], "caution": "The crystal's structure or ground state is in some doubt; see the notes after the results.", "structure": {"cell": {"a": 3.879, "c": 5.833}, "sites": [["Na", "1a", 0, 0, 0], ["Sn", "1b", "1/3", "2/3", 0.451], ["P", "1c", "2/3", "1/3", 0.6773]], "relaxed_in": "r²SCAN+rVV10", "starting_structure": "a calculated one from the Alexandria database"}, "values": {"r²SCAN_gap_without_the_coupling_eV": 0.94, "r²SCAN_gap_with_the_coupling_eV": 0.9, "valence_top_at": "near k = (0.12, 0, 0.5)", "conduction_bottom_at": "near k = (0.39, 0, 0.12)", "valence_spin_splitting_meV": 17, "conduction_spin_splitting_meV": 45}, "measured": ["Measured on NaSnP (P63mc): band gap 0.95 eV (powder, diffuse reflectance)."], "ground_state": {"method": "r²SCAN+rVV10", "program": "dft", "energy_above_hull_meV_per_atom": 8, "magnetic_order": "none"}, "notes_on_the_results": {"notes": ["Without the coupling, neither edge is a threefold level that lies clear of the other bands, so no split-off energy is given.", "Spins at the valence edge: the band's two branches lie 17 meV apart. The edge is a valley away from the k-points at which time reversal makes them meet, so it has no linear coefficient. Of such points the band comes nearest to the edge at A, 24 meV lower, near which its branches part by 2αk, with α of 0.14 eV Å across [0 0 1] and next to nothing along it.", "Spins at the conduction edge: the band's two branches lie 45 meV apart. The edge is a valley away from the k-points at which time reversal makes them meet, so it has no linear coefficient. Of such points the band comes nearest to the edge at M, 313 meV higher, near which its branches part by 2αk, with α of 0.31 eV Å roughly along [2 1 −1], 0.14 along [0 1 0], and next to nothing at right angles to both.", "The remaining notes are on the crystal's structure and ground state.", "The crystal lies 8 meV per atom above another structure of this formula, one from the Materials Project in space group P6_3mc.", "At its size, the gap in r²SCAN+rVV10 is typically 20 to 40% too narrow, by our tests, and can be under half the real one."]}, "run_times": {"this_property": ["r²SCAN single point, 2 runs (3 atoms): 4 s (144 k-points) and 20 s (700 k-points) on 4 vCPUs (Intel Xeon).", "r²SCAN single point with band energies, 3 runs (3 atoms, 144 k-points): from 6 s (bands at 55 k-points) to 13 s (bands at 101 k-points) on 4 vCPUs (Intel Xeon), summing to 29 s.", "r²SCAN+SOC single point with band energies (3 atoms, 144 k-points, with a search for the band edges over many further k-points): 15 s on 4 vCPUs (Intel Xeon).", "Together these used 4.5 vCPU-minutes."]}}